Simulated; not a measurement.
{"series": "Loss of X from Hf(NMe2)2X2 as a radical, in the gas", "what_changes": "the ligand X", "about": "These values are gathered from the members' own records, and the series may have further members that aren't given here. A pair of members is compared in the methods that have both. The methods disagree on it if two put it in opposite orders, each by more than any stated margin, and it's otherwise too close to tell if one is within that margin. Signs are counted likewise. A percentage is null where the mean size is within the margin. Agreement between methods doesn't show that they're right.", "quantities": [{"quantity": "the reaction's enthalpy at 298 K, in kJ/mol", "methods_and_checks": ["Single points, in Gaussian bases, on PBE0-D3(BJ) structures, with shared vibrational and spin–orbit terms. CCSD(T) is in a triple-zeta basis, with MP2's correction to quadruple zeta. A member may never have been made. The check that follows covers only the members that are marked as within it. On 30 measured transition metals' bond enthalpies (nearly all to F, Cl or methyl, and none of them to Zr or Hf), ωB97M-V is off by a mean of 18 kJ/mol (4.8%), and passes the marks that were set beforehand."], "members": [{"member": "HfCl2(NMe2)2 (X = Cl)", "ωB97M-V": 532.6, "PBE0-D3(BJ)": 521.5, "r²SCAN-D4": 526.1, "ωB97M(2)": 529.5, "CCSD(T)": 525.5}, {"member": "Hf(NH2)2(NMe2)2 (X = NH2, amido)", "ωB97M-V": 446.5, "PBE0-D3(BJ)": 425.3, "r²SCAN-D4": 418.8, "ωB97M(2)": 444.5, "CCSD(T)": 439.2}, {"member": "Hf(NMe2)2(OH)2 (X = OH, hydroxo)", "ωB97M-V": 550.6, "PBE0-D3(BJ)": 527.8, "r²SCAN-D4": 529.5, "ωB97M(2)": 547.5, "CCSD(T)": 550.6}, {"member": "Hf(NMe2)2(OiPr)2 (X = OiPr, isopropoxo)", "ωB97M-V": 509.3, "PBE0-D3(BJ)": 485.4, "r²SCAN-D4": 482.1, "ωB97M(2)": 511.5, "CCSD(T)": 518.5}], "agreement": {"margin": 4.0, "all methods": {"on_each_member's_sign": {"agree": 4, "disagree": 0}, "on_each_pair's_order": {"agree": 5, "disagree": 0, "too_close_to_tell": 1}}, "PBE0-D3(BJ) against ωB97M-V": {"on_each_member's_sign": {"agree": 4, "disagree": 0}, "on_each_pair's_order": {"agree": 6, "disagree": 0}, "mean_difference": -19.8, "mean_absolute_difference_as_percent_of_the_mean_size": 3.9, "mean_absolute_difference_in_changes_between_members_as_percent_of_their_mean_size": 11.9}, "r²SCAN-D4 against ωB97M-V": {"on_each_member's_sign": {"agree": 4, "disagree": 0}, "on_each_pair's_order": {"agree": 5, "disagree": 0, "too_close_to_tell": 1}, "mean_difference": -20.6, "mean_absolute_difference_as_percent_of_the_mean_size": 4.0, "mean_absolute_difference_in_changes_between_members_as_percent_of_their_mean_size": 20.8}, "ωB97M(2) against ωB97M-V": {"on_each_member's_sign": {"agree": 4, "disagree": 0}, "on_each_pair's_order": {"agree": 6, "disagree": 0}, "mean_difference": -1.5, "mean_absolute_difference_as_percent_of_the_mean_size": 0.5, "mean_absolute_difference_in_changes_between_members_as_percent_of_their_mean_size": 5.1}, "CCSD(T) against ωB97M-V": {"on_each_member's_sign": {"agree": 4, "disagree": 0}, "on_each_pair's_order": {"agree": 6, "disagree": 0}, "mean_difference": -1.3, "mean_absolute_difference_as_percent_of_the_mean_size": 1.2, "mean_absolute_difference_in_changes_between_members_as_percent_of_their_mean_size": 16.9}}}, {"quantity": "the length of the bond that breaks, in Å", "methods_and_checks": ["Relaxed in PBE0-D3(BJ), in the DFT code. On 33 measured gas-phase bond lengths, PBE0-D3(BJ) is off by a mean of 0.009 Å (0.5%), and passes the marks that were set beforehand."], "members": [{"member": "HfCl2(NMe2)2 (X = Cl)", "PBE0-D3(BJ)": 2.362}, {"member": "Hf(NH2)2(NMe2)2 (X = NH2, amido)", "PBE0-D3(BJ)": 2.044}, {"member": "Hf(NMe2)2(OH)2 (X = OH, hydroxo)", "PBE0-D3(BJ)": 1.936}, {"member": "Hf(NMe2)2(OiPr)2 (X = OiPr, isopropoxo)", "PBE0-D3(BJ)": 1.926}]}]}